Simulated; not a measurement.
{"formula": "Co2S3", "space_group": "P-31c", "property": "altermagnetism and spin splitting", "method": {"name": "r²SCAN", "program": "dft", "known_error": "Its classing of a given order agreed with a second analysis for all 137 antiferromagnets in our tests, so it is as sure as the calculated order and structure."}, "notes": ["The remaining notes are on the crystal's structure and ground state.", "Without a U, r²SCAN can turn an insulating sulfide or selenide with moments into a metal, as r²SCAN did GaV₄S₈ in our tests, though most such metals had no gap in HSE06 either.", "r²SCAN can give a metal moments that are too large, or that the real one lacks, and can choose the wrong order."], "caution": "The crystal's structure or ground state is in some doubt; see the notes after the results.", "values": {"is_altermagnet": false, "largest_spin_moment_within_a_sphere_μB": 1.93}, "structure": {"cell": {"a": 5.816, "c": 10.138}, "sites": [["Co", "2b", 0, 0, 0], ["Co", "2c", "1/3", "2/3", 0.25], ["Co", "4f", "1/3", "2/3", 0.5093], ["S", "12i", 0.0078, 0.3374, 0.1131]], "relaxed_in": "r²SCAN", "starting_structure": "a guess, made by putting other elements into a known structure and scaling its cell"}, "ground_state": {"method": "r²SCAN", "program": "dft", "energy_above_hull_meV_per_atom": 56, "magnetic_order": "antiferromagnetic", "kind_of_order_is_decided_in_this_method": false}, "notes_on_the_results": {"notes": ["In the calculated order, spins are parallel out to 5.82 Å, and opposed in all of the Co2–Co2 pairs at 6.08 Å and in all at 8.41 Å. An element's sites are numbered as they come in the structure. The real crystal's pattern can be another.", "It isn't an altermagnet, since an inversion takes one spin's atoms to the other's, which makes the two spins' bands the same at every k-point. None of the orders that were searched is one.", "The remaining notes are on the crystal's structure and ground state.", "Another structure of this formula, one from the Materials Project in space group R-3c, lies 32 meV per atom below the crystal.", "The magnetic order is undecided, since the lowest states are too close to rank with confidence."]}}